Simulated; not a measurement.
{"formula": "NaNbO3", "space_group": "Pm-3m", "property": "electric field gradients and quadrupole couplings", "method": {"name": "r²SCAN", "program": "dft", "known_error": "In our tests on 74 crystals, 83 quadrupole couplings of various elements lay typically 10% from the measured ones, and within 25% four times in five, though small ones can be far off."}, "notes": ["The gradients are for atoms at rest. Vzz is the tensor's principal value of largest size. A coupling is the size of eQVzz/h, for the isotope's tabulated quadrupole moment Q (Stone, IAEA, INDC(NDS)-0833, 2021).", "The remaining notes are on the crystal's structure and ground state.", "A measured crystal that otherwise matches it is reported with a distortion to a lower symmetry, which the calculated one lacks.", "A real form can lie above another if it is made at high pressure or temperature. DFT can also misrank two forms, as r²SCAN puts rutile above anatase, and hcp Co above bcc.", "The gap in r²SCAN is typically 20 to 30% too narrow, by our tests."], "values": {"sites": {"Na": {"Vzz_1e21_V_per_m2": 0.0}, "Nb": {"Vzz_1e21_V_per_m2": 0.0}, "O": {"Vzz_1e21_V_per_m2": 0.8, "asymmetry": 0.0, "Vzz_axis": "along ⟨100⟩ (towards a neighbouring Nb)", "isotope": "17O", "quadrupole_coupling_size_MHz": 0.497, "highest_NQR_line_MHz": 0.149}}}, "structure": {"cell": {"a": 3.948}, "sites": [["Na", "1a", 0, 0, 0], ["Nb", "1b", 0.5, 0.5, 0.5], ["O", "3c", 0, 0.5, 0.5]], "relaxed_in": "r²SCAN", "starting_structure": "a calculated one from the Materials Project"}, "ground_state": {"method": "r²SCAN", "program": "dft", "energy_above_hull_meV_per_atom": 33, "magnetic_order": "none"}, "notes_on_the_results": {"notes": ["Among the atoms of O, Vzz lies along 3 different directions.", "By Löwdin's projections, O's p orbital along the axis of Vzz holds 1.63 electrons, and the two across it 1.68 each on average. These counts move charge from anions to cations, so they compare only between sites with like neighbours, and to about 0.03 electron. In our tests an imbalance of under 0.2 electron followed the gradient poorly.", "The remaining notes are on the crystal's structure and ground state.", "The crystal lies 33 meV per atom above another structure of this formula, a measured one (COD 9013407) in space group R3c."]}, "run_times": {"this_property": ["r²SCAN single point with electric field gradients (5 atoms, 686 k-points): 3 s on 4 vCPUs (Intel Xeon).", "r²SCAN single point (5 atoms, 686 k-points): 2 s on 4 vCPUs (Intel Xeon).", "Together these used 20 vCPU-seconds."]}}